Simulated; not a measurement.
{"formula": "NaPrO2", "space_group": "I4_1/amd", "property": "point defect", "of": {"defect": "Pr vacancy"}, "method": {"name": "HSE06 supercell at one k-point, with the atoms held where r²SCAN left them after a search in PBEsol, and corrected for its size", "program": "VASP 6.6.1, with our DFT code for the band gap and the permittivities, and pydefect 0.10.1 for the correction", "known_error": "This sort of defect wasn't checked systematically, but donors' levels deeper than 0.1 eV were 0.3 eV from measured ones on average, and anion vacancies' 0.5 eV; it binds localised holes less deeply than our study in r²SCAN, by up to 2 eV in the widest gaps."}, "notes": ["Charges from +3 to −3 were calculated, in a supercell of 64 atoms whose images lie 9.6 Å apart. There, at one mean-value k-point, away from Γ, VASP relaxed 39 defect structures with PBEsol, and then, with r²SCAN, the best at each charge that the defect held. A relaxation stops, often at its first step in the second functional, once it is predicted to gain under 4 meV more in the first or 8 meV in the second, and that gain is counted. One that runs out of steps may have up to 50 meV left. The size correction (after Kumagai and Oba) uses a static permittivity of 14 to 27 by axis.", "At a charge of −1 or above, the vacancy's holes can bond the anions around it in many ways. So further starting structures brought those anions together, or moved one towards the empty site. The most promising new structures, if any, were also relaxed in r²SCAN, and count where it finds them clearly lower. A still lower one isn't ruled out. A real Pr ion may take a hole itself, and turn tetravalent, so a state or level that has holes on other atoms may not be real.", "The remaining notes are on the crystal's structure and ground state.", "Pr is calculated as trivalent, with its 4f electrons held in the core, so their moment and levels are left out. Its PAW file is pslibrary's, regenerated with an added f projector that was set by agreement with VASP.", "Pr's filled 4f level can really lie above the anions' bands, and narrow the gap greatly.", "The gap in r²SCAN is usually too narrow, unless a real 4f level lies inside it."], "caution": "Some of these results are doubtful; see the notes after them.", "values": {"host_band_gap_eV": 4.74, "stable_charges": null, "transition_levels": [{"charges": "+1/-1", "above_valence_band_eV": null, "below_conduction_band_eV": null}, {"charges": "-1/-3", "above_valence_band_eV": 1.67, "below_conduction_band_eV": 3.07}]}, "structure": {"origin_choice": 2, "cell": {"a": 4.784, "c": 11.135}, "sites": [["Na", "4a", 0, 0.75, 0.125], ["Pr", "4b", 0, 0.25, 0.375], ["O", "8e", 0, 0.25, 0.156]], "relaxed_in": "r²SCAN", "starting_structure": "a calculated one from the Materials Project"}, "ground_state": {"method": "r²SCAN", "program": "our DFT code", "energy_above_hull_meV_per_atom": 0, "magnetic_order_without_4f_moments": "none"}, "notes_on_the_results": {"notes": ["VASP then ran HSE06 on six of the defect's structures and on the perfect cell, with the atoms held. Those are the states that were stable in r²SCAN or might become so, and the hybrid hasn't tested any other charge. The valence-band top is the perfect cell's highest level, moved by r²SCAN's step from its k-point to the true top, and the gap of 4.7 eV is HSE06's by our DFT code. The 4f electrons of Pr are held in the core, so any band edge, level or trapping that they would bring is left out.", "As the Fermi level rises through the gap, the defect's charge seems to go from +1 to −1, then −3. (+1/−1) isn't settled: at a charge of 0, its hole might trap itself in so polar a crystal, and no distortion that would trap it was calculated. Whatever that state's energy, the charges +1 and −1 cross 0.83 eV above the valence-band top and 3.91 eV below the conduction-band bottom, so the acceptor level is at least that deep. The charge of +1 may not be stable at all, since the state at a charge of 0 may lie lower. (−1/−3) lies 1.67 eV above the valence-band top and 3.07 eV below the conduction-band bottom. It takes more than one electron at once (negative U), and there the charge −2 lies 0.18 eV higher.", "Counting from the valence-band top, the study from r²SCAN's energies, in the same gap, has (+1/−1) unsettled at 0.69 eV; (−1/−2) unsettled at 1.21 eV; (−2/−3) at 1.98 eV. That study's energy at a charge of −2 isn't plain r²SCAN's, whose self-interaction tends to spread a carrier. The trapped hole's energy is taken from its orbital, as calculated in the same structure without that carrier. Not all of that study's levels are settled.", "At a charge of −3, its 6 nearest O (at first 2.42 Å away) move by 0.1 to 0.6 Å outwards. At a charge of −1, one Na atom nearby moves 3.1 Å, into the empty site, and then has 5 O at 2.24 to 2.65 Å, and two O have formed a bond of 1.52 Å. At a charge of +1, one O atom nearby moves 2.0 Å towards the site, and then has 2 O at 1.48 Å.", "At a charge of −1, HSE06 leaves a force of 0.9 eV/Å, net of any in the perfect cell, on an atom, so that state might gain up to some tenths of an eV by relaxing. With self-interaction taken out, the study in r²SCAN traps a hole 1.98 eV from the valence-band top, at a charge of −2. Methods can differ by half an eV or more on such a carrier, even on one structure.", "At a charge of −1 it has in effect become Na on Pr's site beside a vacancy of Na. No barrier to that change was calculated, so a plain vacancy may persist, with other levels. Only the nearest neighbours are listed, so longer bonds may be left out.", "The study in r²SCAN has these doubts, which the hybrid hasn't tested. With the Fermi level at the conduction-band bottom, Na on Pr's site and a distant vacancy of Na together cost 1.5 eV less, so there this vacancy may turn into such a pair.", "HSE06 often makes so wide a gap too narrow, by a few tenths of an eV or, in the widest, by over 2 eV, so levels may lie further from one edge or both than is given, and one just inside the true gap may be missed.", "The remaining notes are on the crystal's structure and ground state.", "Learned potentials relaxed some other structures of this formula and put them higher, and DFT didn't calculate them, so one may still be lower."]}, "run_times": {"this_property": ["Our DFT code, r²SCAN single point (8 atoms, 75 k-points): 6 s on 4 vCPUs (Intel Xeon).", "Our DFT code, HSE06 single point with band energies (8 atoms, 75 k-points, bands at 2 k-points): 24 s on 16 vCPUs (AMD EPYC).", "Our DFT code, r²SCAN single point with band energies (8 atoms, 147 k-points, bands at 4 k-points): 8 s on 4 vCPUs (Intel Xeon).", "Our DFT code, r²SCAN DFPT Γ-point phonons, permittivity and Born charges with their ground state (8 atoms, 75 k-points, 144-point k-mesh for the field's response in a reduced basis, 384-point k-mesh for the sum of the electric susceptibility): 3.3 min on 4 vCPUs (AMD EPYC).", "pydefect, finite-size charge corrections, 53 runs: 1 to 5 s each on 4 vCPUs, summing to 99 s.", "Its runs, timed or not, include those on the perfect crystal, and the semilocal search for the defect's structures."]}}